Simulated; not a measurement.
{"fragment": "SiCl2", "formula": "SiCl2", "face": "C54-TiSi₂(111)", "about": "Part of a network of reactions for the thermal atomic layer deposition of TiSi2 on itself. The slab was cut from the crystal at rev-vdW-DF2's lattice (a = 4.805, b = 8.267, c = 8.541 Å), and is 6.9 Å thick, with its lowest 42% of atoms held and Si outermost. In rev-vdW-DF2 it had the lowest surface energy of 26 endings of 9 low-index faces that aren't polar, each in its smallest cell, at chemical potentials midway between those of the film's equilibria with its two neighbouring solids. In rev-vdW-DF2's tests of this slab with Cl, CO and an adatom, a finer k-mesh than the energies' moved an energy of adsorption by up to 0.01 eV (1.1%), a wider cell (where the site was the same) by 0.006 eV (0.5%), and more held layers by 0.04 eV (3.5%), where the percentages are of those energies' mean size. The film is taken to be this form of the crystal, though it may grow in another, or be amorphous.", "method": "Plane-wave PAW DFT. rev-vdW-DF2 made the structures and vibrations, from starts that learned potentials proposed, and r²SCAN+rVV10, optB88-vdW and RPBE are single points on those structures. optB88-vdW is close kin to rev-vdW-DF2, so their agreement shows little, and RPBE has no dispersion, so it binds large fragments too weakly. A star marks what is adsorbed. Each fragment is alone in its cell on a clean face, where a film that grows is crowded and rough. Energies are electronic, with no zero-point energy unless they say so. The slab is Ti24Si48, with its lowest 30 atoms held, in a cell of 1.36 nm² by 22.5 Å, with a dipole correction. Its k-mesh is 2×2 shifted for structures and 3×3 for energies, which are extrapolated from a Gaussian smearing of 0.2 eV. Each energy had a search for lower electronic states. rev-vdW-DF2's also tested for a magnet, and the other methods have spin only where it found one. Free molecules and solids were relaxed in rev-vdW-DF2 too, in cells and meshes of their own, and each method has one cutoff for them and the slab. Atoms count as bonded within 1.22 times the sum of their covalent radii plus 0.1 Å, and hollows of different stacking aren't told apart. Wavenumbers are with the slab held still, so by the reduced mass the stretch of a bond to one of its atoms is too low, by up to about half where that atom is much the lighter.", "search": "The learned potential PET-MAD relaxed 112 starts, which were made by docking it at random sites. It then tried 64 changes to the lowest. Another learned potential relaxed 144 more starts. DFT relaxed 5 of the proposed structures.", "known_errors": ["Against 9 binding energies of H, O and small molecules on Ru, Rh and Ir, derived from measurements, the mean absolute error was 0.33 eV (29% of the mean size) in rev-vdW-DF2, 0.49 (43%) in r²SCAN+rVV10, 0.33 (29%) in optB88-vdW and 0.29 (25%) in RPBE. In rev-vdW-DF2, all of them were too strong. RPBE's error is mostly that of NH₃ and two alkanes, which it binds too weakly or not at all. In rev-vdW-DF2, 7 differences between them of over 0.2 eV (0.61 on average) were 25% off, and 100% had the right sign. So rev-vdW-DF2 missed our pass mark (0.2 eV and 25%, with differences under 50% off and 85% right in sign). Trends between faces are barely tested. No measured case had a halogen, a precursor or a large ligand, or was on Mo or a compound.", "A random 75 early fragments were searched again, about three times as hard and from another seed. In rev-vdW-DF2 that found a state over 0.1 eV lower (3% of a mean formation energy) in 6 of them, by at most 0.8 eV. The larger ones among them had had about 50 to 65 starts on PET-MAD, where later ones have 112."], "first_starts_that_became_something_else_on_PET-MAD": {"SiCl* + Cl*": 3}, "adsorption_energy_eV": {"reaction": "SiCl2(g) → SiCl2*", "rev-vdW-DF2": -1.96, "r²SCAN+rVV10": -2.21, "optB88-vdW": -1.91, "RPBE": -1.26, "range": "0.95 eV, 52% of their mean size (0.30 eV without RPBE)", "signs": "agree"}, "formation_energy_eV": {"reaction": "2 HCl(g) + SiH4(g) → SiCl2* + 3 H2(g)", "rev-vdW-DF2": -2.16, "r²SCAN+rVV10": -2.13, "optB88-vdW": -2.16, "RPBE": -1.34, "range": "0.82 eV, 42% of their mean size (0.03 eV without RPBE)", "signs": "agree"}, "desorption": {"about": "Whole, by detailed balance with an ideal gas, assuming that every collision sticks with no barrier, on 15 sites a nm². It may react sooner. The adsorbate's atoms vibrate harmonically on a rigid slab, with imaginary modes and those under 50 cm⁻¹ raised to that, which understates the entropy of what is loosely bound.", "°C": [200, 300, 400], "rev-vdW-DF2_zero_point_change_on_adsorbing_eV": 0.04, "free_energy_of_adsorption_at_10_Pa_eV": {"rev-vdW-DF2": [-0.67, -0.42, -0.17], "r²SCAN+rVV10": [-0.93, -0.67, -0.42], "optB88-vdW": [-0.62, -0.37, -0.12], "RPBE": [0.03, 0.28, 0.53]}, "log10_rate_constant_per_s": {"rev-vdW-DF2": [-3.2, 0.2, 2.6], "r²SCAN+rVV10": [-6.0, -2.1, 0.7], "optB88-vdW": [-2.7, 0.6, 2.9], "RPBE": [4.2, 6.3, 7.8], "range": [10.2, 8.4, 7.1], "range_without_RPBE": [3.3, 2.7, 2.2]}}, "in_rev-vdW-DF2": {"bonded": "Si to 2 Si and 1 Ti", "bonds_to_the_slab_Å": {"Si2–Ti(s)": [2.49], "Si2–Si(s)": [2.55, 2.91]}, "own_bonds_Å": {"Cl1–Si2": 2.1, "Si2–Cl3": 2.1}, "bader_charge_e": -0.3, "bader_charges_e": {"Cl1": -0.73, "Si2": 1.16, "Cl3": -0.73}, "work_function_eV": {"clean": 4.68, "with_it": 4.92}, "d_band_centre_of_the_bonded_atoms_when_clean_eV": 1.13, "largest_move_of_a_slab_atom_Å": 0.06, "wavenumbers_cm-1": "29 45 57 122 133 198 230 468 487", "poses_and_their_eV_above_it_on_the_structures_mesh": [["Si to 2 Si and 1 Ti", 0.0], ["Si to 1 Si and 1 Ti", 0.03], ["Si to 1 Si and 1 Ti", 0.12], ["Cl to 1 Ti; Si to 2 Si and 1 Ti", 0.43]], "structure_Å": "Cl1 0.00 0.00 2.48; Si2 0.37 1.73 1.34; Cl3 1.53 2.82 2.71; Ti(s) -0.31 2.42 -0.95; Si(s) 1.65 0.87 -0.68; Si(s) -2.00 0.75 -0.04"}, "run_times": ["a search for a fragment's poses with the learned potential PET-MAD (75 atoms): 354 s on 16 vCPUs (AMD EPYC).", "relaxations with a learned potential, and not DFT (75 atoms): 6 s on one shared H100.", "rev-vdW-DF2 relaxation of a slab, 6 runs (72 to 75 atoms): 25 to 192 s each on 16 vCPUs (AMD EPYC).", "rev-vdW-DF2 single point on a slab, with a search for lower electronic states, 4 runs (72 to 75 atoms): 15 to 243 s each on 16 vCPUs (AMD EPYC).", "r²SCAN+rVV10 single point on a slab, with a search for lower electronic states, 2 runs (72 to 75 atoms): 68 to 176 s each on 16 vCPUs (AMD EPYC).", "optB88-vdW single point on a slab, with a search for lower electronic states, 2 runs (72 to 75 atoms): 23 to 51 s each on 16 vCPUs (AMD EPYC).", "RPBE single point on a slab, with a search for lower electronic states, 2 runs (72 to 75 atoms): 31 to 38 s each on 16 vCPUs (AMD EPYC).", "rev-vdW-DF2 force constants of an adsorbate by finite differences in the DFT code (75 atoms): 311 s on 16 vCPUs (AMD EPYC)."]}